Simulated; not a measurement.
{"formula": "RbGdSiS4", "space_group": "Pnma", "property": "Mössbauer parameters", "of": {"nucleus": "155Gd"}, "method": {"name": "r²SCAN+rVV10", "program": "dft", "known_error": "In our tests its isomer shifts missed 17 measured ones by 0.02 mm/s on average, of a range of 0.7."}, "notes": ["The parameters are for atoms at rest. Velocities are for the γ ray of 86.5 keV. The coupling is eQVzz, for the ground level's tabulated quadrupole moment Q of +1270 mb (Stone, IAEA, INDC(NDS)-0833, 2021).", "The isomer shift is against a source in SmPd₃, from the density at the nucleus by a straight line that is fitted to the measured shifts of 17 sites. Thirteen of those sites are in closely related silicides, and none is in an oxide. In our tests on three metals, Vzz was 0.4 to 1.6 times the measured one.", "Spin–orbit coupling is left out, which can move the gradients at and beside Gd. In our tests it moved some heavy elements' by next to nothing, and Bi's in Bi₂Se₃ by over half.", "The gradients are those of the magnetic state, whose order, uneven filling of the orbitals or slight distortion can give a site a gradient or an asymmetry that the structure's symmetry forbids.", "Where the asymmetry is near 1, the signs and Vzz's axis say little.", "The remaining notes are on the crystal's structure and ground state.", "The gap in r²SCAN+rVV10 is typically 20 to 30% too narrow, by our tests.", "r²SCAN+rVV10 can choose the wrong magnetic order, or give one to a crystal that really has none."], "caution": "The crystal's structure or ground state is in some doubt; see the notes after the results.", "values": {"sites": {"Gd": {"isomer_shift_mm_per_s": 0.57, "quadrupole_coupling_mm_per_s": 5.53, "Vzz_1e21_V_per_m2": 12.6, "asymmetry": 0.89, "Vzz_axis": "along b"}}}, "structure": {"cell": {"a": 16.907, "b": 6.577, "c": 6.362}, "sites": [["Rb", "4c", 0.2181, 0.25, 0.0222], ["Gd", "4c", 0.4756, 0.25, 0.2073], ["Si", "4c", 0.4131, 0.25, 0.7091], ["S", "4c", 0.0332, 0.25, 0.8843], ["S", "4c", 0.3373, 0.25, 0.4483], ["S", "8d", 0.1053, 0.4983, 0.413]], "relaxed_in": "r²SCAN+rVV10", "starting_structure": "a guess, made by putting other elements into another crystal's structure, and relaxing or resizing it with learned potentials"}, "ground_state": {"method": "r²SCAN+rVV10", "program": "dft", "energy_above_hull_meV_per_atom": 8, "magnetic_order": "antiferromagnetic", "kind_of_order_is_decided_in_this_method": false}, "notes_on_the_results": {"notes": ["No hyperfine field is given, since in our tests at Eu and Gd its contact part was 3 to 8 times the whole measured field.", "The remaining notes are on the crystal's structure and ground state.", "The crystal lies 8 meV per atom above another structure of this formula, one from our own calculations in space group P2_1.", "The magnetic order is undecided, since the lowest states are too close to rank with confidence."]}, "run_times": {"this_property": ["r²SCAN+rVV10 single point with electric field gradients (28 atoms, 60 k-points, spin-polarised): 88 s on 16 vCPUs (AMD EPYC)."]}}